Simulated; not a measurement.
{"formula": "GeV(BO3)2", "space_group": "R-3", "property": "band gap", "method": {"name": "HSE06, without phonons or spin–orbit coupling", "program": "dft", "known_error": "In our tests on seven magnetic oxides of Ti or V, HSE06's gap was 0.9 to 2.2 eV wider than the measured one."}, "notes": ["Whether the gap is direct is judged in the zone of the magnetic cell, which is twice as large as the crystal's primitive cell and folds its bands.", "Excitations within a partly filled d shell can absorb light far below this gap.", "The remaining notes are on the crystal's structure and ground state.", "r²SCAN+U can choose the wrong magnetic order, or give one to a crystal that really has none."], "values": {"band_gap_eV": 3.2, "gap_type": "indirect, but nearly direct", "least_direct_gap_eV": 3.23, "sizes_of_the_largest_moments_within_atomic_spheres_μB": {"V": 2.32}}, "structure": {"cell": {"a": 4.612, "c": 14.613}, "sites": [["Ge", "3a", 0, 0, 0], ["V", "3b", 0, 0, 0.5], ["B", "6c", 0, 0, 0.2596], ["O", "18f", 0.0223, 0.383, 0.4092]], "relaxed_in": "r²SCAN+U (U = 1 eV on V)", "starting_structure": "a calculated one from the Open Quantum Materials Database"}, "ground_state": {"method": "r²SCAN+U", "program": "dft", "energy_above_hull_meV_per_atom": 38, "band_gap_eV": 2.25, "magnetic_order": "antiferromagnetic"}, "run_times": {"this_property": ["HSE06 single point with band energies (20 atoms, 48 k-points, bands at 4 k-points, spin-polarised): 46 s on 16 vCPUs (AMD EPYC)."]}}